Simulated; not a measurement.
{"material": "Rh₃Se₈ on BP(110)", "family": "metallic compounds on III–V and II–VI semiconductors", "design": {"semiconductor": "BP", "face": "(110)", "contact": "Rh3Se8"}, "name": "Rh₃Se₈ on BP(110)", "semiconductor": "BP", "semiconductor_face": "(110)", "contact": "Rh3Se8", "contact_structure": "relaxed from COD 9008145", "contact_space_group": "R-3", "spin": "none, so any magnetic order is left out", "terminating_element": null, "segregated_element": null, "method": "Periodic cells of alternating semiconductor and contact, each with two interfaces and its own orientation of the contact, which takes the strain. The learned potential PET-MAD chose each cell's endings and arrangement. Our DFT code then relaxed all but the semiconductor's middle in r²SCAN (PAW, 480 eV). A barrier joins r²SCAN's Fermi level to the bulk's HSE06 band edges through the electrostatic potential in that middle, with spin–orbit coupling in the valence edge. It and the interface energy are means of the cell's two interfaces. The interface energy is against the bulk semiconductor and the strained contact, whose strain energy is the learned potential's, at the chemical potentials given, which are in the middle of any range that is left free, and against the pure element for any added atoms. That with no reservoir has each cell at the potentials that favour it least, of those that the two crystals allow. A relaxation has settled once its forces are under 0.12 eV/Å and the next step promises under 0.03 eV, or once they are under 0.35 eV/Å and two steps have gained under 0.03 eV.", "check_against_measurements": {"summary": "This method failed its comparison with measurements on such contacts. Against 47 published barriers of cleanly laid contacts on III–V crystals, nearly all pure metals and two on an antimony-covered face, it was 0.30 eV off (root mean square), and 0.19 eV too low on average. The difference between two contacts on one crystal was 0.22 eV off, which is worse than the 0.17 eV of predicting none, though the difference between two semiconductors under one metal did beat that. These compounds, the ordered alloys and interface energies are unchecked. So these values are this method's, and aren't known to be a real contact's.", "properties": {}}, "notes": ["with one cell, the barrier is that of the arrangement found, and another search could give a different one", "every interface is clean and at 0 K; the search lets the outer 3 to 4 Å of each crystal mix, which for a reactive metal can take up most or all of the contact, as that may be only 11 Å thick", "the search is short and can miss the lowest arrangement, and the barriers have no image lowering or band bending", "the k-mesh is shifted to leave out the zone's centre, so states at a band's very edge aren't sampled; a negative barrier means that the Fermi level lies in the band, and its size is rough", "VASP supplied the band edges' small steps from the k-mesh to the true extrema, and the spin–orbit shift"], "electron_barrier_eV": 1.33, "hole_barrier_eV": 0.62, "hse06_band_gap_eV": 1.95, "interface_energy_J_per_m2": 1.49, "interface_energy_with_no_reservoir_J_per_m2": 1.64, "values_are": "means over the cells", "cells_without_a_result": 0, "barrier_standard_error_eV": 0.18, "barrier_standard_error_is": "from the difference between a cell's two interfaces", "chemical_potentials_against_the_elements_eV": {"B": -0.48, "P": -0.48, "Rh": -0.84, "Se": -0.31}, "cells": [{"contact_face": "(01-12)", "contact_strains_percent": [6.4, 5.8], "area_angstrom2": 58.1, "formula": "B48P48Rh13Se31", "electron_barrier_eV": 1.33, "hole_barrier_eV": 0.62, "interface_energy_J_per_m2": 1.49, "rough_electron_barriers_at_the_semiconductors_upper_and_lower_faces_from_the_field_in_its_middle_eV": [1.5, 1.15], "k_mesh": [4, 4, 1], "largest_force_eV_per_angstrom": 0.111, "relaxation_settled": true, "thickest_mixed_layer_angstrom": 0.0, "contact_atoms": 44, "contact_atoms_over_3.6_angstrom_from_the_semiconductors": 31, "structure_from_the_learned_potential": {"lattice_angstrom": [[6.409, 0.0, 0.0], [0.0, 9.064, 0.0], [2.942, 0.143, 35.382]], "species": ["Se", "Se", "Rh", "Se", "Se", "Se", "Se", "Se", "Se", "Se", "Rh", "Rh", "B", "P", "B", "P", "B", "B", "P", "P", "P", "P", "B", "B", "P", "P", "B", "B", "B", "P", "B", "P", "B", "P", "B", "P", "B", "P", "B", "P", "B", "P", "B", "P", "B", "P", "B", "P", "B", "P", "B", "P", "B", "P", "B", "P", "B", "P", "B", "P", "B", "P", "B", "P", "B", "P", "B", "P", "B", "P", "B", "P", "B", "P", "B", "P", "B", "P", "B", "P", "B", "P", "B", "P", "B", "P", "B", "P", "B", "P", "B", "P", "P", "B", "B", "B", "P", "B", "P", "P", "P", "B", "B", "P", "B", "P", "P", "B", "Rh", "Rh", "Se", "Se", "Se", "Se", "Rh", "Se", "Rh", "Se", "Se", "Se", "Se", "Rh", "Se", "Se", "Se", "Se", "Rh", "Rh", "Se", "Se", "Se", "Se", "Rh", "Se", "Se", "Se", "Se", "Rh", "Rh", "Se"], "cartesian_positions_angstrom": [[6.253, 0.705, -13.82], [2.944, 2.834, -13.727], [0.403, 2.801, -12.642], [4.595, 6.423, -12.628], [3.213, 8.391, -12.609], [4.469, 2.732, -11.819], [6.155, 8.81, -10.745], [0.039, 4.476, -10.729], [1.932, 6.091, -10.641], [1.65, 1.443, -10.648], [3.988, 0.705, -10.53], [4.086, 5.122, -10.509], [4.693, 6.682, -8.861], [3.307, 8.067, -8.862], [4.7, 2.168, -8.838], [3.302, 3.518, -8.832], [1.675, 6.906, -8.816], [1.641, 2.372, -8.82], [6.362, 7.79, -8.76], [6.367, 3.284, -8.76], [1.629, 1.132, -7.255], [1.628, 5.676, -7.246], [6.394, 4.549, -7.239], [6.4, -0.001, -7.236], [4.782, 5.66, -7.206], [4.806, 1.133, -7.201], [3.231, 0.004, -7.189], [3.211, 4.529, -7.173], [4.812, 6.803, -5.61], [3.201, 3.392, -5.601], [4.815, 2.271, -5.606], [3.205, 7.93, -5.608], [1.602, 6.795, -5.618], [0.006, 3.405, -5.619], [1.6, 2.259, -5.622], [0.006, 7.934, -5.615], [0.0, 0.0, -4.006], [4.807, 5.665, -4.006], [0.0, 4.532, -4.006], [4.807, 1.133, -4.006], [3.205, 0.0, -4.006], [1.602, 5.665, -4.006], [3.205, 4.532, -4.006], [1.602, 1.133, -4.006], [1.602, 2.266, -2.403], [0.0, 7.931, -2.403], [1.602, 6.798, -2.403], [0.0, 3.399, -2.403], [4.807, 2.266, -2.403], [3.205, 7.931, -2.403], [4.807, 6.798, -2.403], [3.205, 3.399, -2.403], [3.205, 4.532, -0.801], [1.602, 1.133, -0.801], [3.205, 9.064, -0.801], [1.602, 5.665, -0.801], [6.409, 4.532, -0.801], [4.807, 1.133, -0.801], [6.409, 9.064, -0.801], [4.807, 5.665, -0.801], [4.807, 6.798, 0.801], [3.205, 3.399, 0.801], [4.807, 2.266, 0.801], [3.205, 7.931, 0.801], [1.602, 6.798, 0.801], [0.0, 3.399, 0.801], [1.602, 2.266, 0.801], [0.0, 7.931, 0.801], [0.0, 0.0, 2.403], [4.807, 5.665, 2.403], [0.0, 4.532, 2.403], [4.807, 1.133, 2.403], [3.205, 0.0, 2.403], [1.602, 5.665, 2.403], [3.205, 4.532, 2.403], [1.602, 1.133, 2.403], [1.602, 2.266, 4.006], [0.0, 7.931, 4.006], [1.602, 6.798, 4.006], [0.0, 3.399, 4.006], [4.807, 2.266, 4.006], [3.205, 7.931, 4.006], [4.807, 6.798, 4.006], [3.205, 3.399, 4.006], [3.2, 4.512, 5.619], [1.59, 1.151, 5.617], [3.204, 0.032, 5.581], [1.593, 5.646, 5.604], [-0.008, 4.522, 5.624], [4.825, 1.143, 5.621], [0.003, -0.008, 5.634], [4.801, 5.654, 5.601], [3.189, 7.929, 7.122], [4.77, 6.808, 7.161], [1.626, 6.774, 7.184], [1.59, 2.297, 7.241], [3.226, 3.375, 7.241], [4.812, 2.245, 7.247], [6.39, 7.894, 7.259], [6.398, 3.472, 7.306], [1.553, 0.981, 8.703], [3.145, 8.914, 8.766], [3.317, 4.436, 8.854], [1.819, 5.736, 8.868], [0.009, 4.852, 8.871], [4.672, 1.113, 8.898], [4.681, 5.848, 8.852], [6.363, 9.023, 8.905], [3.011, 7.276, 10.213], [3.865, 2.848, 10.505], [6.046, 3.875, 10.586], [1.564, 2.128, 10.65], [0.717, 7.968, 10.807], [4.445, 0.68, 11.747], [0.531, 0.82, 12.491], [2.964, 4.24, 12.512], [0.238, 5.138, 12.528], [4.37, 6.158, 12.482], [2.879, 0.783, 13.571], [6.116, 2.959, 13.68], [6.188, 8.557, 14.462], [3.65, 2.924, 14.646], [1.045, 6.446, 14.456], [1.222, 2.995, 15.612], [4.38, 5.124, 15.686], [4.387, 1.632, 16.649], [0.41, 5.258, 16.592], [0.402, 0.684, 16.599], [2.844, 8.787, 16.651], [2.839, 5.354, 17.536], [6.053, 7.49, 17.647], [6.118, 4.025, 18.63], [3.576, 7.486, 18.684], [1.051, 1.939, 18.65], [1.128, 7.502, 19.634], [4.364, 0.559, 19.755], [4.324, 6.183, 20.743], [0.351, 0.689, 20.667], [0.361, 5.243, 20.707], [2.75, 4.286, 20.74]]}, "structure_relaxed_in_r2scan": {"lattice_angstrom": [[6.409, 0.0, 0.0], [0.0, 9.064, 0.0], [2.894, 0.169, 35.369]], "species": ["Se", "Se", "Rh", "Se", "Se", "Se", "Se", "Se", "Se", "Se", "Rh", "Rh", "B", "P", "B", "P", "B", "B", "P", "P", "P", "P", "B", "B", "P", "P", "B", "B", "B", "P", "B", "P", "B", "P", "B", "P", "B", "P", "B", "P", "B", "P", "B", "P", "B", "P", "B", "P", "B", "P", "B", "P", "B", "P", "B", "P", "B", "P", "B", "P", "B", "P", "B", "P", "B", "P", "B", "P", "B", "P", "B", "P", "B", "P", "B", "P", "B", "P", "B", "P", "B", "P", "B", "P", "B", "P", "B", "P", "B", "P", "B", "P", "P", "B", "B", "B", "P", "B", "P", "P", "P", "B", "B", "P", "B", "P", "P", "B", "Rh", "Rh", "Se", "Se", "Se", "Se", "Rh", "Se", "Rh", "Se", "Se", "Se", "Se", "Rh", "Se", "Se", "Se", "Se", "Rh", "Rh", "Se", "Se", "Se", "Se", "Rh", "Se", "Se", "Se", "Se", "Rh", "Rh", "Se"], "cartesian_positions_angstrom": [[6.284, 0.688, -13.816], [2.947, 2.82, -13.69], [0.468, 2.801, -12.608], [4.601, 6.406, -12.631], [3.19, 8.35, -12.622], [4.439, 2.75, -11.792], [6.106, 8.731, -10.774], [0.073, 4.491, -10.738], [1.944, 6.119, -10.641], [1.632, 1.457, -10.662], [3.978, 0.691, -10.533], [4.068, 5.117, -10.509], [4.686, 6.675, -8.86], [3.311, 8.07, -8.851], [4.692, 2.158, -8.854], [3.304, 3.523, -8.825], [1.678, 6.923, -8.8], [1.645, 2.389, -8.824], [6.349, 7.779, -8.756], [6.36, 3.273, -8.756], [1.626, 1.138, -7.259], [1.624, 5.678, -7.243], [6.388, 4.545, -7.244], [6.396, -0.003, -7.243], [4.775, 5.655, -7.21], [4.803, 1.137, -7.205], [3.226, 0.013, -7.189], [3.205, 4.526, -7.169], [4.811, 6.802, -5.612], [3.197, 3.39, -5.598], [4.816, 2.271, -5.606], [3.202, 7.931, -5.609], [1.598, 6.794, -5.618], [0.004, 3.406, -5.619], [1.596, 2.258, -5.624], [0.004, 7.935, -5.616], [0.0, 0.0, -4.006], [4.807, 5.665, -4.006], [0.0, 4.532, -4.006], [4.807, 1.133, -4.006], [3.205, 0.0, -4.006], [1.602, 5.665, -4.006], [3.205, 4.532, -4.006], [1.602, 1.133, -4.006], [1.602, 2.266, -2.403], [0.0, 7.931, -2.403], [1.602, 6.798, -2.403], [0.0, 3.399, -2.403], [4.807, 2.266, -2.403], [3.205, 7.931, -2.403], [4.807, 6.798, -2.403], [3.205, 3.399, -2.403], [3.205, 4.532, -0.801], [1.602, 1.133, -0.801], [3.205, 9.064, -0.801], [1.602, 5.665, -0.801], [6.409, 4.532, -0.801], [4.807, 1.133, -0.801], [6.409, 9.064, -0.801], [4.807, 5.665, -0.801], [4.807, 6.798, 0.801], [3.205, 3.399, 0.801], [4.807, 2.266, 0.801], [3.205, 7.931, 0.801], [1.602, 6.798, 0.801], [0.0, 3.399, 0.801], [1.602, 2.266, 0.801], [0.0, 7.931, 0.801], [0.0, 0.0, 2.403], [4.807, 5.665, 2.403], [0.0, 4.532, 2.403], [4.807, 1.133, 2.403], [3.205, 0.0, 2.403], [1.602, 5.665, 2.403], [3.205, 4.532, 2.403], [1.602, 1.133, 2.403], [1.602, 2.266, 4.006], [0.0, 7.931, 4.006], [1.602, 6.798, 4.006], [0.0, 3.399, 4.006], [4.807, 2.266, 4.006], [3.205, 7.931, 4.006], [4.807, 6.798, 4.006], [3.205, 3.399, 4.006], [3.204, 4.516, 5.621], [1.591, 1.155, 5.617], [3.203, 0.035, 5.581], [1.595, 5.649, 5.601], [-0.008, 4.528, 5.619], [4.827, 1.146, 5.62], [0.006, -0.004, 5.634], [4.803, 5.66, 5.601], [3.191, 7.933, 7.12], [4.776, 6.81, 7.162], [1.625, 6.78, 7.181], [1.594, 2.308, 7.246], [3.233, 3.378, 7.249], [4.82, 2.249, 7.248], [6.39, 7.904, 7.257], [6.404, 3.484, 7.299], [1.554, 0.992, 8.691], [3.139, 8.913, 8.776], [3.336, 4.443, 8.859], [1.821, 5.739, 8.847], [0.013, 4.869, 8.861], [4.674, 1.117, 8.888], [4.677, 5.882, 8.871], [6.367, 9.035, 8.915], [2.998, 7.279, 10.168], [3.902, 2.822, 10.531], [6.074, 3.875, 10.57], [1.574, 2.132, 10.672], [0.701, 7.963, 10.775], [4.47, 0.634, 11.758], [0.555, 0.784, 12.539], [3.001, 4.244, 12.529], [0.291, 5.083, 12.585], [4.461, 6.103, 12.548], [2.898, 0.752, 13.574], [6.11, 2.907, 13.694], [6.2, 8.522, 14.478], [3.653, 2.872, 14.645], [1.082, 6.423, 14.46], [1.203, 2.97, 15.609], [4.379, 5.077, 15.706], [4.392, 1.59, 16.658], [0.412, 5.231, 16.592], [0.416, 0.662, 16.61], [2.838, 8.773, 16.659], [2.84, 5.334, 17.54], [6.05, 7.471, 17.652], [6.102, 4.005, 18.613], [3.57, 7.471, 18.689], [1.024, 1.926, 18.667], [1.114, 7.496, 19.631], [4.332, 0.538, 19.766], [4.313, 6.152, 20.757], [0.308, 0.68, 20.667], [0.317, 5.229, 20.702], [2.716, 4.29, 20.73]]}}], "notes_on_the_results": {"notes": ["the search could add or remove atoms at the chemical potentials given, as if from a reservoir, and the interface energy includes what that gained; had the two crystals been their only source, with pure elements left over, the same cells would give 1.64 J/m², or less if those elements reacted in turn"]}, "run_times": ["structure search with the learned potential PET-MAD (140 atoms): 592 s on 16 vCPUs (Intel Xeon).", "r²SCAN relaxation in our DFT code (140 atoms): 131 s on 16 vCPUs (AMD EPYC).", "r²SCAN single point in our DFT code (140 atoms): 324 s on 16 vCPUs (AMD EPYC)."]}